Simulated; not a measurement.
{"property": "formation energy and charge levels of a defect in a 2D semiconductor or insulator", "host": "monolayer PtSe₂ (1T)", "formula": "PtSe2", "defect": "P on a site of Pt", "symbol": "P_Pt", "series": ["Atoms on a site of Pt, in monolayer PtSe₂, with what is put in changing", "Monolayers with P on the site of a cation, with the host changing"], "method": "Plane-wave PAW DFT in our DFT code, on a free-standing monolayer that repeats only in its plane, with no symmetry and no vibrations. r²SCAN+rVV10 made 46 rough relaxations in a cell of 36 sites at one k-point, from different sites, remade bonds, random moves and net spins, and from the lowest neutral shapes among 120 relaxations in a learned potential. The search had no starts from the learned potential PET-MAD. In 3,051 other cases its starts gave a neutral form over 0.1 eV (4% of a typical gap) below the other first starts' in 1.0%, and such a form of another defect in 2.4%. That test covered only neutral states. r²SCAN+rVV10 relaxed the lowest few at each charge in the main cell of 75 sites at Γ, and HSE06, which has no dispersion here, relaxed the lowest few of those, and each charge's shape at the next. r²SCAN+rVV10 also tried HSE06's lowest. rev-vdW-DF2 relaxed only r²SCAN+rVV10's lowest, or failing that HSE06's. Each of these three functionals has its own lattice, which is held. Forces were brought under 0.025 eV/Å. The charges from −2 to +2 were tried. The screened hybrid is a single point on HSE06's structure. It is r²SCAN with a share of exact exchange that follows the sheet's calculated screening, from 6% at short range to 100% at long range. Spin–orbit coupling is only in the values that name it, which are single points with any moment along the normal. Each listed charge's lowest state in the main cell was tested by our DFT code's search for lower electronic states. A charged cell is corrected to a lone defect by our own form of the dielectric-slab correction (after Komsa and others, Phys. Rev. X 4, 031044), with r²SCAN+rVV10's static polarisabilities and the far atoms' potentials.", "lab_check_and_known_error": "This kind missed its lab check for levels, sites and ionisation energies, and passed it for the type of doping. The levels were measured by tunnelling in Mo and W dichalcogenides on substrates, while these sheets are free, and are themselves uncertain by 0.1 to 0.35 eV. With spin–orbit shifts added, HSE06's one-electron levels missed 21 measured depths by 0.30 eV on average (14% of the gap, against a mark of 10%), mostly by being shallower, and ordered 87% of clearly different pairs rightly. Its charge transition levels missed 12 by 0.29 eV (15%), the screened hybrid's by 0.27 (14%), and both ordered only 55% rightly. HSE06 had the measured type of doping in 24 of 26 cases, and the site, shape or spin in 10 of 14, some of them measured on thicker crystals, and two hosts' ionisation energies missed by 3% on average. Before doubtful measurements were set aside those were 25 of 29, 10 of 15 and, for three hosts, 6%. No formation energy was checked against a measurement. In r²SCAN+rVV10, and mostly in Mo and W dichalcogenides, a cell about twice as large moved formation energies and levels by 0.02 eV on average (under 1% of the mean energy or gap), though a shallow carrier's can move by 0.2. In that functional VASP repeated 49 formation energies to 0.02 eV on average (0.7% of their mean size), and 99 levels to under 0.01 eV (0.3% of the gap). In 59 cases from across this kind, a search with three times the starts found an HSE06 state that was over 0.1 eV lower (4% of a typical gap) at 10 of 195 charges, by up to 0.85 eV, though at none in a Mo or W dichalcogenide.", "definitions": "A defect counts as named while its guests stay near their sites and no other atom leaves its own by most of a bond. Other defects of the same atoms, such as swaps, weren't searched in full. Charge transition levels are thermodynamic, between the lowest shapes and spins found at each charge, and include the weakly screened energy of charging a sheet in vacuum. Of the band gaps, only the screened hybrid's and G₀W₀'s have that energy too, so a level just beyond another method's edge (a negative depth) can be inside a free sheet's gap. The screened hybrid's depths can be a few tenths of an eV too large, as its gap is mostly wider than G₀W₀'s and lacks spin–orbit coupling. A substrate or a dielectric would narrow the gap, and make donors and acceptors shallower. A carrier spreads over the cell if its mean weight on the outer half of the atoms is over 60% of that on all. A charge that is only such a carrier isn't counted, and a method that doesn't hold a charge has no value for its levels. A defect that is positive at mid-gap acts as a donor, and one that is negative as an acceptor, while a neutral one may still be a deep trap. There two charges are given where a level lies within 0.1 eV, and a neutral defect's spread carrier counts as given up. The screening length is 2π times the in-plane polarisability. One-electron levels are Kohn–Sham eigenvalues above that method's valence band, aligned by the far atoms with no charge correction. They're among the ten bands on either side of the last filled one, less those that spread over the cell. Without spin or spin–orbit coupling each holds two electrons. HSE06's solid reservoirs have r²SCAN+rVV10's cells, which are scaled to its own minimum unless they hold layers, chains or molecules. In a limit that is rich in one of the host's elements, the monolayer sets the other's, and no further compound is considered. A method in which the monolayer is unstable against its elements has no such limits. Heights count from the bent sheet, and nearest atoms are in Å from the defect's middle, with z along the normal. Moments are Hirshfeld's. A small v is a vacancy.", "notes": ["HSE06 suits metals poorly, so its formation energies that rest on metallic Pt are less sure, though the levels don't rest on that. In HSE06, r²SCAN+rVV10 and rev-vdW-DF2 that metal has a cohesion of about 4.9, 6.1 and 5.9 eV an atom.", "At the charge +2, r²SCAN+rVV10 didn't hold a further hole at the defect.", "At the charge -2, r²SCAN+rVV10 didn't hold a further electron at the defect.", "In HSE06 the charge -1 is stable over less than 0.15 eV, which is within the method's error."], "host_values": {"lattice_constants_Å": {"HSE06": [3.692], "r²SCAN+rVV10": [3.684], "rev-vdW-DF2": [3.719]}, "bonds_in_HSE06_Å": {"Pt–Se": [2.5]}, "band_gap_eV": {"HSE06": 1.98, "screened hybrid": 2.47, "r²SCAN+rVV10": 1.57, "rev-vdW-DF2": 1.3, "r²SCAN+rVV10 with spin–orbit coupling": 1.4, "G₀W₀ from r²SCAN, on HSE06's structure": 2.35}, "valence_band_from_the_vacuum_eV": {"HSE06": -6.13, "screened hybrid": -6.44, "r²SCAN+rVV10": -5.95, "rev-vdW-DF2": -5.86, "r²SCAN+rVV10 with spin–orbit coupling": -5.75}, "static_screening_length_in_r²SCAN+rVV10_Å": 45.9, "formation_energy_eV_per_formula_unit": {"HSE06": -1.55, "r²SCAN+rVV10": -1.06, "rev-vdW-DF2": -0.88}}, "formation_energy_when_neutral_eV": {"caution": "Some of these results are doubtful; see the notes after them.", "from black P and fcc Pt": {"HSE06": 1.73, "r²SCAN+rVV10": 1.24, "rev-vdW-DF2": 1.07}, "on the two limits": "They are lower bounds, since a guest's own compounds with the host's elements may form first, which can raise them by several eV.", "Pt-rich, with P from black P": {"HSE06": 1.73, "r²SCAN+rVV10": 1.24, "rev-vdW-DF2": 1.07}, "Se-rich, with P from black P": {"HSE06": 0.18, "r²SCAN+rVV10": 0.17, "rev-vdW-DF2": 0.19}, "notes_on_the_results": {"caution": ["The defect overlaps its images, so this value depends on the cell's size. In r²SCAN+rVV10 it moves by +0.15 eV from Γ to the zone's boundary."]}}, "charge_with_the_Fermi_level_at_mid_gap": {"HSE06": "+1 or 0", "screened hybrid": "+1 or 0", "r²SCAN+rVV10": "+1 or 0", "rev-vdW-DF2": "+1 or 0"}, "charges_stable_within_the_gap": {"HSE06": [1, 0, -1], "screened hybrid": [1, 0, -1]}, "charge_transition_levels": [{"transition": "(+1/0)", "from_the_vacuum_eV": {"HSE06": -5.07, "screened hybrid": -5.14, "r²SCAN+rVV10": -5.16, "rev-vdW-DF2": -5.26, "r²SCAN+rVV10 with spin–orbit coupling": -5.15}, "above_the_valence_band_eV": {"HSE06": 1.06, "screened hybrid": 1.3, "r²SCAN+rVV10": 0.79, "rev-vdW-DF2": 0.6, "r²SCAN+rVV10 with spin–orbit coupling": 0.6}, "below_the_conduction_band_eV": {"HSE06": 0.92, "screened hybrid": 1.17, "r²SCAN+rVV10": 0.78, "rev-vdW-DF2": 0.7, "r²SCAN+rVV10 with spin–orbit coupling": 0.8}}, {"transition": "(0/-1)", "from_the_vacuum_eV": {"HSE06": -4.23, "screened hybrid": -4.23, "r²SCAN+rVV10": -4.25, "rev-vdW-DF2": -4.4, "r²SCAN+rVV10 with spin–orbit coupling": -4.24}, "above_the_valence_band_eV": {"HSE06": 1.9, "screened hybrid": 2.21, "r²SCAN+rVV10": 1.7, "rev-vdW-DF2": 1.47, "r²SCAN+rVV10 with spin–orbit coupling": 1.51}, "below_the_conduction_band_eV": {"HSE06": 0.08, "screened hybrid": 0.26, "r²SCAN+rVV10": -0.13, "rev-vdW-DF2": -0.16, "r²SCAN+rVV10 with spin–orbit coupling": -0.11}}], "agreement_of_the_methods": "HSE06, r²SCAN+rVV10 and rev-vdW-DF2 agree on the sign of the formation energy from the elements, and span 0.66 eV, or 38% of the largest. HSE06, screened hybrid, r²SCAN+rVV10 and rev-vdW-DF2 agree on its charge at mid-gap, though a level lies close to there. From the vacuum, the 4 functionals' (+1/0) levels span 0.19 eV, or 10% of HSE06's gap. From the vacuum, the 4 functionals' (0/-1) levels span 0.17 eV, or 9% of HSE06's gap.", "states": [{"charge": 1, "method": "HSE06", "net_spin_μB": 0, "structure": "One P lies on a site of Pt, with 6 Se at 2.44 Å.", "Bader_charges_e": ["P +0.52"], "one_electron_levels_in_the_gap_eV": {"HSE06": ["1.64: empty, 70% on Se, 17% on Pt, 13% on P"], "r²SCAN+rVV10 with spin–orbit coupling": ["0.98 (×2): empty"]}, "charge_correction_eV": 0.74, "nearest_atoms": ["P 0.00 0.00 0.00", "Se 0.00 -2.05 -1.32", "Se 1.78 1.03 -1.32", "Se 1.78 -1.03 1.32", "Se -1.78 1.03 -1.32", "Se -1.78 -1.03 1.32", "Se 0.00 2.06 1.32", "Pt 1.82 -3.15 0.00", "Pt 3.63 0.00 0.00", "Pt 1.82 3.15 0.00", "Pt -1.82 -3.15 0.00", "Pt -3.63 0.00 0.00", "Pt -1.82 3.15 0.00"]}, {"charge": 0, "method": "HSE06", "net_spin_μB": 1, "structure": "One P lies on a site of Pt, with 6 Se at 2.51 (×5) and 2.53 Å.", "largest_moments_μB": ["Se 0.13", "Se 0.13", "Se 0.12", "Se 0.12", "Se 0.12", "Se 0.12", "P 0.11"], "Bader_charges_e": ["P +0.49"], "one_electron_levels_in_the_gap_eV": {"HSE06": ["1.16: up, filled, 71% on Se, 15% on Pt, 14% on P", "1.83: down, empty, 70% on Se, 18% on Pt, 11% on P"], "r²SCAN+rVV10 with spin–orbit coupling": ["0.92: filled", "1.21: empty"]}, "nearest_atoms": ["P 0.00 0.00 0.01", "Se 0.00 -2.11 -1.35", "Se 1.83 1.06 -1.35", "Se -1.83 1.06 -1.35", "Se 1.84 -1.06 1.36", "Se -1.84 -1.07 1.36", "Se 0.00 2.13 1.36", "Pt 1.83 -3.16 0.00", "Pt 3.65 0.00 0.00", "Pt 1.83 3.16 0.00", "Pt -1.83 -3.16 0.00", "Pt -3.65 0.00 0.00", "Pt -1.83 3.16 0.00"]}, {"charge": -1, "method": "HSE06", "net_spin_μB": 0, "structure": "One P lies 0.07 Å along the normal from a site of Pt, with 3 Se at 2.45 Å. From it, that site's other neighbours are 3 Se at 2.76 Å.", "Bader_charges_e": ["P +0.50"], "one_electron_levels_in_the_gap_eV": {"HSE06": ["1.21: filled, 71% on Se, 16% on Pt, 13% on P"], "r²SCAN+rVV10 with spin–orbit coupling": ["1.08 (×2): filled"]}, "charge_correction_eV": 0.76, "nearest_atoms": ["P 0.00 0.00 0.16", "Se 1.75 1.01 -1.21", "Se 0.00 -2.02 -1.21", "Se -1.75 1.01 -1.21", "Se -2.07 -1.20 1.54", "Se 0.00 2.39 1.54", "Se 2.07 -1.20 1.54", "Pt -1.83 3.19 0.06", "Pt 1.85 -3.18 0.06", "Pt 3.68 -0.01 0.06", "Pt 1.83 3.19 0.06", "Pt -1.85 -3.18 0.06", "Pt -3.68 -0.01 0.06"]}], "run_times": ["r²SCAN+rVV10 single point in our DFT code (36 atoms): 16 s on 4 vCPUs (AMD EPYC).", "r²SCAN+rVV10 rough relaxations of the search, up to eight in turn, in our DFT code, 13 runs (36 atoms): 27 to 1,389 s each on 4 vCPUs (AMD EPYC 9755).", "relaxations with a learned potential, and not DFT (36 atoms): 5 s on one shared H100.", "r²SCAN+rVV10 single point in our DFT code, 5 runs (75 atoms): 33 to 182 s each on 16 vCPUs (AMD EPYC, AMD EPYC 9755).", "r²SCAN+rVV10 relaxation in our DFT code, 5 runs (75 atoms): 102 to 443 s each on 16 vCPUs (AMD EPYC 9755).", "HSE06 single point in our DFT code (75 atoms): 15 s on one H200.", "HSE06 relaxation in our DFT code, 6 runs (75 atoms): 12 to 20 s each on one H100.", "HSE06 search for a lower electronic state in our DFT code, 3 runs (75 atoms): 24 to 42 s each on one H100.", "r²SCAN+rVV10 search for a lower electronic state in our DFT code, 3 runs (75 atoms): 326 to 345 s each on 16 vCPUs (AMD EPYC 9755).", "screened hybrid single point in our DFT code (75 atoms): 23 s on one H200.", "screened hybrid single point with a search for a lower electronic state in our DFT code, 3 runs (75 atoms): 38 to 78 s each on one H100.", "rev-vdW-DF2 single point in our DFT code (75 atoms): 21 s on 16 vCPUs (AMD EPYC).", "rev-vdW-DF2 relaxation with a search for a lower electronic state in our DFT code, 3 runs (75 atoms): 77 to 231 s each on 16 vCPUs (AMD EPYC 9755).", "r²SCAN+rVV10 spin–orbit single point in our DFT code (75 atoms): 12 s on one H100.", "r²SCAN+rVV10 spin–orbit single point with a search for a lower electronic state in our DFT code, 3 runs (75 atoms): 18 to 39 s each on one H100."]}